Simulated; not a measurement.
{"formula": "Li2TiSe3", "space_group": "C2/m", "property": "refractive index and optical absorption", "method": {"name": "r²SCAN by independent particles, moved to HSE06's gap, without excitons, local fields, phonons or spin–orbit coupling", "program": "dft", "known_error": "In our tests on 54 crystals with direct gaps over 1.2 eV, it missed the refractive index measured below the gap by 3% on average, while Abbe numbers were about a quarter too high, and absorption near the edge was often only half the measured."}, "notes": ["The onsets share the error of HSE06's gap. In our tests on 150 semiconductors to which it gave 1 to 4 eV, HSE06 missed the measured gap by 0.3 eV on average, and was up to about 1 eV too narrow in ionic ones.", "Coordinates of k are in the reciprocal axes of the conventional cell."], "values": {"refractive_index_at_long_wavelengths": 3.26, "electronic_permittivity": 10.6, "refractive_index_at_589_nm": 2.86, "refractive_index_at_589_nm_by_polarisation": {"along b": 2.61, "at 4° from a": 2.65, "nearly perpendicular to the ab plane": 3.38}, "birefringence_at_long_wavelengths": 0.454, "birefringence_at_589_nm": 0.769, "abbe_number": null, "onset_of_direct_absorption_at_1_per_μm_eV": 1.45, "onset_above_band_gap_eV": 0.29, "onset_of_direct_absorption_at_10_per_μm_eV": 1.57, "direct_absorption_at_589_nm_per_μm": 28, "efficiency_of_an_ideal_solar_cell_0.5_μm_thick_by_direct_absorption_percent": 24.7}, "structure": {"cell": {"a": 6.495, "b": 11.258, "c": 6.652, "beta": 109.18}, "sites": [["Li", "2a", 0, 0, 0], ["Li", "2d", 0, 0.5, 0.5], ["Li", "4g", 0, 0.337, 0], ["Ti", "4h", 0, 0.168, 0.5], ["Se", "4i", 0.2263, 0, 0.7352], ["Se", "8j", 0.2454, 0.1761, 0.2662]], "relaxed_in": "r²SCAN", "starting_structure": "a calculated one from the Alexandria database"}, "ground_state": {"method": "r²SCAN", "program": "dft", "energy_above_hull_meV_per_atom": 0, "magnetic_order": "none"}, "notes_on_the_results": {"notes": ["Every transition is moved up by 0.51 eV, which makes the least direct gap 1.33 eV, as in HSE06. The band gap in HSE06 is 1.16 eV, and without phonons nothing is absorbed between the two.", "The transition across r²SCAN's least direct gap, at the zone-boundary point k = (0, 1, 0), is forbidden or nearly so: its Kane energy 2|p|²/m is under 0.01 eV. The first transition at that point whose mean Kane energy is 1 eV or more lies 1.57 eV higher.", "Some polarisation reaches 1 per μm at 1.43 eV, and at 1.57 eV all of them do, a spread of 0.14 eV. The first polarisation lies along a and the last nearly perpendicular to the ab plane, 87° apart.", "Up to 8 eV, the mean ε₂, smoothed by 0.1 eV, has peaks of 14 at 1.8 eV, 9.3 at 2.9 eV and 11 at 4.2 eV.", "Light of 589 nm lies above the direct gap, so the index there is the real part of a complex one, which we haven't tested and which can change fast with the wavelength. The mean index doesn't rise from 656 nm to 486, where it is 3.49 and 3.14, so it has no Abbe number.", "Sunlight (AM1.5G) offers 41.9 mA/cm² above the band gap of 1.16 eV, of which a film 500 nm thick on a mirror, with no reflection at its front, absorbs 31.2 by direct transitions. With only the radiative loss of a perfect absorber with that gap, a film's efficiency would be 24.7%.", "Spin–orbit coupling, which is left out, narrows the band gap by 0.14 eV, but hardly changes the least direct one.", "The remaining notes are on the crystal's structure and ground state.", "At its size, the gap in r²SCAN is typically 20 to 40% too narrow, by our tests, and can be under half the real one."]}, "run_times": {"this_property": ["HSE06 single point with band energies (12 atoms, 80 k-points, bands at 4 k-points): 40 s on 16 vCPUs (Intel Xeon).", "HSE06 single point (12 atoms, 80 k-points): 33 s on 16 vCPUs (Intel Xeon).", "r²SCAN single point with independent-particle optics (12 atoms, 160 k-points, 80-point k-mesh for the optics, 122 bands, k·p interpolation between the k-points): 2.8 min on 4 vCPUs (Intel Xeon).", "r²SCAN single point with independent-particle optics (12 atoms, 160 k-points, 1 k-point for the optics, 28 empty bands): 53 s on 4 vCPUs (Intel Xeon).", "Together these used 34 vCPU-minutes."]}}